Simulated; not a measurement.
{"formula": "BaSb2S4", "space_group": "P2_1/c", "property": "Bader charges", "method": {"name": "r²SCAN+rVV10, with Bader's analysis of the density", "program": "our DFT code", "known_error": "In our tests on over 100 crystals, our DFT code's and VASP's mean charges of an element differed by 0.01 e in the median, and by about 0.3 e at most, in perchlorates, where our DFT code's match a calculation with all the electrons."}, "notes": ["Sites are numbered by element in the order of the structure's list, and are given only where an element's atoms differ by 0.05 e or more.", "A Bader charge is not an oxidation state: in a salt it's usually smaller, and in an alloy it also counts how the atoms share the space.", "Our own script averages the atoms' charges, and gives any maximum of the density on a bond between two like atoms of a non-metal or metalloid to those atoms.", "The values leave out spin–orbit coupling.", "The remaining notes are on the crystal's structure and ground state.", "The gap in r²SCAN+rVV10 is typically 20 to 30% too narrow, by our tests."], "structure": {"cell": {"a": 8.977, "b": 8.211, "c": 20.525, "beta": 100.95}, "sites": [["Ba", "4e", 0.0183, 0.0529, 0.2981], ["Ba", "4e", 0.4778, 0.5428, 0.1912], ["Sb", "4e", 0.0757, 0.7031, 0.9693], ["Sb", "4e", 0.1991, 0.5237, 0.6241], ["Sb", "4e", 0.3464, 0.0023, 0.886], ["Sb", "4e", 0.3546, 0.1553, 0.504], ["S", "4e", 0.0037, 0.1633, 0.1517], ["S", "4e", 0.1302, 0.0052, 0.5739], ["S", "4e", 0.156, 0.1525, 0.9634], ["S", "4e", 0.2438, 0.6756, 0.7291], ["S", "4e", 0.2686, 0.1548, 0.7839], ["S", "4e", 0.278, 0.5559, 0.9152], ["S", "4e", 0.4227, 0.1543, 0.1536], ["S", "4e", 0.4626, 0.7066, 0.5604]], "relaxed_in": "r²SCAN+rVV10", "starting_structure": "a measured one from the Crystallography Open Database"}, "values": {"mean_charges_e": {"Ba": 1.52, "Sb": 1.25, "S": -1.01}, "charges_of_unlike_sites_e": {"Sb1": 1.3, "Sb2": 1.22, "Sb3": 1.26, "Sb4": 1.22, "S1": -0.98, "S2": -0.99, "S3": -0.92, "S4": -1.14, "S5": -1.11, "S6": -0.98, "S7": -0.98, "S8": -0.95}, "mean_basin_volumes_Å3": {"Ba": 26.5, "Sb": 22.4, "S": 28.6}}, "ground_state": {"method": "r²SCAN+rVV10", "program": "our DFT code", "energy_above_hull_meV_per_atom": 0, "magnetic_order": "none"}, "run_times": {"this_property": ["Our DFT code, r²SCAN+rVV10 single point with Bader charges (56 atoms, 32 k-points): 79 s on 16 vCPUs (AMD EPYC)."]}}